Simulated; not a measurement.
{"formula": "Na2InPaTe4", "space_group": "P2/m", "property": "Bader charges", "method": {"name": "r²SCAN+rVV10, with Bader's analysis of the density", "program": "our DFT code", "known_error": "In our tests on over 100 crystals, our DFT code's and VASP's mean charges of an element differed by 0.01 e in the median, and by about 0.3 e at most, in perchlorates, where our DFT code's match a calculation with all the electrons."}, "notes": ["Sites are numbered by element in the order of the structure's list, and are given only where an element's atoms differ by 0.05 e or more.", "A Bader charge is not an oxidation state: in a salt it's usually smaller, and in an alloy it also counts how the atoms share the space.", "Our own script averages the atoms' charges, and gives any maximum of the density on a bond between two like atoms of a non-metal or metalloid to those atoms.", "Electrons between the atoms, as in an electride, count as an atom's unless the density has a maximum there.", "The values leave out spin–orbit coupling.", "The remaining notes are on the crystal's structure and ground state.", "Few compounds of Pa have been made, so a missing competing phase is likelier than usual.", "A partly filled 5f shell has several states in r²SCAN, and a calculation can end in one that is up to 0.1 eV per atom above the lowest, with another gap and another ranking of the magnetic orders. In our tests, r²SCAN's volumes for metals with moments on uranium, plutonium or americium ran from 6% too small to 15% too large.", "The ground state's moments on protactinium are the spins alone, without the orbital moments that spin–orbit coupling brings. The real moments on protactinium, and their order, may be quite different, and in many such metals they vanish.", "DFT can miss strong correlation in the 5f bands of protactinium, so the real states at the Fermi level may be quite different.", "r²SCAN+rVV10 can give a metal moments that are too large, or that the real one lacks, and can choose the wrong order."], "caution": "The crystal's structure or ground state is in some doubt; see the notes after the results.", "values": {"mean_charges_e": {"Na": 0.85, "In": 0.71, "Pa": 1.87, "Te": -1.07}, "charges_of_unlike_sites_e": {"Te1": -1.02, "Te2": -1.12}, "mean_basin_volumes_Å3": {"Na": 10.2, "In": 23.3, "Pa": 23.4, "Te": 46.4}}, "structure": {"cell": {"a": 7.7, "b": 4.367, "c": 7.921, "beta": 108.48}, "sites": [["Na", "1a", 0, 0, 0], ["Na", "1f", 0, 0.5, 0.5], ["In", "1e", 0.5, 0.5, 0], ["Pa", "1g", 0.5, 0, 0.5], ["Te", "2m", 0.2682, 0, 0.7475], ["Te", "2n", 0.2625, 0.5, 0.258]], "relaxed_in": "r²SCAN+rVV10", "starting_structure": "a calculated one from the Alexandria database"}, "ground_state": {"method": "r²SCAN+rVV10", "program": "our DFT code", "energy_above_hull_meV_per_atom": 64, "magnetic_order": "antiferromagnetic", "kind_of_order_is_decided_in_this_method": false}, "notes_on_the_results": {"notes": ["The remaining notes are on the crystal's structure and ground state.", "The magnetic order is undecided, since the lowest states are too close to rank with confidence."]}, "run_times": {"this_property": ["Our DFT code, r²SCAN+rVV10 single point with Bader charges (16 atoms, 196 k-points, spin-polarised): 3.2 min on 16 vCPUs (Intel Xeon)."]}}